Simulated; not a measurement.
{"formula": "Pd2Se3", "space_group": "Pmmn", "property": "Bader charges", "method": {"name": "r²SCAN+rVV10, with Bader's analysis of the density", "program": "our DFT code", "known_error": "In our tests on over 100 crystals, our DFT code's and VASP's mean charges of an element differed by 0.01 e in the median, and by about 0.3 e at most, in perchlorates, where our DFT code's match a calculation with all the electrons."}, "notes": ["Sites are numbered by element in the order of the structure's list, and are given only where an element's atoms differ by 0.05 e or more.", "A Bader charge is not an oxidation state: in a salt it's usually smaller, and in an alloy it also counts how the atoms share the space.", "Our own script averages the atoms' charges, and gives any maximum of the density on a bond between two like atoms of a non-metal or metalloid to those atoms."], "caution": "The crystal's structure or ground state is in some doubt; see the notes after the results.", "structure": {"origin_choice": 2, "cell": {"a": 5.894, "b": 5.995, "c": 6.701}, "sites": [["Pd", "4c", 0, 0, 0], ["Se", "2a", 0.25, 0.25, 0.2043], ["Se", "4e", 0.25, 0.0516, 0.7129]], "relaxed_in": "r²SCAN+rVV10", "starting_structure": "a calculated one from the Open Quantum Materials Database"}, "values": {"mean_charges_e": {"Pd": 0.17, "Se": -0.11}, "charges_of_unlike_sites_e": {"Se1": -0.21, "Se2": -0.06}, "mean_basin_volumes_Å3": {"Pd": 18.4, "Se": 26.8}}, "ground_state": {"method": "r²SCAN+rVV10", "program": "our DFT code", "energy_above_hull_meV_per_atom": 35, "magnetic_order": "none"}, "notes_on_the_results": {"notes": ["The remaining notes are on the crystal's structure and ground state.", "In r²SCAN+rVV10, a gap as narrow as this crystal's is often half the real one, or less."]}, "run_times": {"this_property": ["Our DFT code, r²SCAN+rVV10 single point with Bader charges (10 atoms, 180 k-points): 28 s on 4 vCPUs (AMD EPYC)."]}}